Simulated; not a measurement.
{"formula": "NdBi", "space_group": "Fm-3m", "property": "optical response and colour of a metal", "method": {"name": "r²SCAN+rVV10", "program": "our DFT code", "known_error": "In our tests on 21 metals, its reflectance near 633 nm missed the measured one by 4 percentage points in the median, but by 19 to 28 in copper, TiN and AuAl₂, and in an earlier test by 38 in VN."}, "notes": ["The spectrum is that of independent particles, without local fields or spin–orbit coupling. The free electrons' damping isn't calculated, but taken as 0.1 eV. The transitions between bands are smeared by 0.1 eV, and their lifetimes, which would smooth peaks and dips, are left out.", "A reflectance is a flat surface's at normal incidence, and the colour is that of its mirror reflection in daylight. They and ε are means over polarisations. The film is free-standing and has that mean ε, and the sunlight is AM1.5G. The sphere is far smaller than the wavelength, and a value for a range is a mean over photon energy. The dip is the lowest clear local minimum from 390 to 750 nm, and its place is only rough.", "The 4f electrons of Nd are held in the core, so every transition from or to them is missing.", "The lowest plasmon is taken as the first energy at which ε₁ rises through zero with an ε₂ under 2, or under 5 if that zero is sharp. The strongest peak of energy loss can lie far higher. Over 8 eV ε₁ often grazes zero, so the plasmon can be many eV wide, and another zero could have counted. Its energy hasn't been tested against measurement.", "The remaining notes are on the crystal's structure and ground state.", "Nd is calculated as trivalent, with its 4f electrons held in the core, so their moment and levels are left out. Its PAW file is pslibrary's, regenerated with an added f projector that was set by agreement with VASP.", "The ground state's values with spin–orbit coupling are our DFT code's without it, plus the changes that VASP finds in r²SCAN, since our DFT code can't add it with our PAW files that hold 4f electrons in the core."], "values": {"unscreened_plasma_energy_of_free_electrons_eV": 2.29, "lowest_plasmon_eV": 12.51, "interband_onset_eV": null, "reflectance_percent": {"450 nm": 41, "550 nm": 40, "633 nm": 40, "650 nm": 40}, "permittivity_at_633_nm": {"ε1": 9.0, "ε2": 12}, "dip_in_reflectance": {"wavelength_nm": 630, "reflectance_percent": 40}, "interband_ε2": {"0.5 eV": 4.1, "0.75 eV": 12, "1 eV": 17, "1.25 eV": 14, "1.5 eV": 13, "2 eV": 12, "3 eV": 13, "5 eV": 9.4}, "colour_CIELAB": {"L*": 70, "a*": 0, "b*": -1, "C*": 1}, "sunlight_absorbed_by_an_opaque_piece_percent": 58, "daylight_through_a_10_nm_film_percent": 33, "absorption_of_a_small_sphere_in_water_um2_per_um3": {"400 to 700 nm": 12, "700 to 1350 nm": 5.4}, "mean_interband_ε2_from_800_to_2500_nm": 13}, "structure": {"cell": {"a": 6.47}, "sites": [["Nd", "4a", 0, 0, 0], ["Bi", "4b", 0.5, 0.5, 0.5]], "relaxed_in": "r²SCAN+rVV10", "starting_structure": "a measured one from the Crystallography Open Database"}, "ground_state": {"method": "r²SCAN+rVV10", "program": "our DFT code", "energy_above_hull_meV_per_atom": 0, "magnetic_order_without_4f_moments": "none"}, "notes_on_the_results": {"notes": ["The mean ε₁ first rises through zero at 0.48 eV, but with an ε₂ of 8.7 that is too damped to count as a plasmon. The lowest zero that is sharp, or has little loss, is the plasmon at 12.51 eV.", "Up to 8 eV, the mean ε₂ of the transitions between bands has local peaks of 17 at 1.0 eV and 8.5 at 6.4 eV. It is already over 1 at 0.3 eV, the lowest energy that is looked at, so no onset is given. A clear window, in which it stays under 1 just above the plasmon, is looked for only where the plasmon lies under 5 eV.", "The absorption of a small sphere of it in water has no strong, clear peak between 0.5 and 5 eV, but rises to 56 μm² per μm³ by 5 eV. The sphere's plasmon needs ε₁ near −3.5 and a small ε₂."]}, "run_times": {"this_property": ["Our DFT code, r²SCAN+rVV10 single point with independent-particle optics (2 atoms, 1,024 k-points, 24 empty bands): 26 s on 4 vCPUs (AMD EPYC)."]}}